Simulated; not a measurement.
{"formula": "Ba2Ti6O11N2", "space_group": "Cm", "property": "spin–orbit splittings at the band edges", "method": {"name": "r²SCAN with spin–orbit coupling", "program": "dft", "known_error": "In our tests on 11 semiconductors with no atom heavier than tellurium, r²SCAN's split-off energies were typically 5% under the measured ones (in Carrier and Wei, arXiv:cond-mat/0403409), while its gaps are usually too narrow, and its spin splittings have had only one test against measurement (Sakano et al., arXiv:1205.3005)."}, "notes": ["The bands, and so the gap, were made self-consistent with spin–orbit coupling, with no atom moved.", "Coordinates of k are in the reciprocal axes of the conventional cell.", "The remaining notes are on the crystal's structure and ground state.", "The gap in r²SCAN is typically 20 to 30% too narrow, by our tests."], "caution": "The crystal's structure or ground state is in some doubt; see the notes after the results.", "values": {"r²SCAN_gap_without_the_coupling_eV": 2.24, "r²SCAN_gap_with_the_coupling_eV": 2.23, "valence_top_at": "near k = (0.96, 0.35, −0.5)", "conduction_bottom_at": "Γ", "valence_spin_splitting_meV": 10, "conduction_spin_splitting_meV": 0, "conduction_spin_splitting_coefficient_α_eV_Å": "under 0.05"}, "structure": {"cell": {"a": 15.214, "b": 3.919, "c": 9.119, "beta": 98.45}, "sites": [["Ba", "2a", 0, 0, 0], ["Ba", "2a", 0.0974, 0, 0.5403], ["Ti", "2a", 0.3085, 0, 0.0151], ["Ti", "2a", 0.3785, 0, 0.3369], ["Ti", "2a", 0.4211, 0, 0.6752], ["Ti", "2a", 0.667, 0, 0.8641], ["Ti", "2a", 0.722, 0, 0.2099], ["Ti", "2a", 0.7895, 0, 0.542], ["O", "2a", 0.1873, 0, 0.8837], ["O", "2a", 0.3875, 0, 0.8642], ["O", "2a", 0.4216, 0, 0.1554], ["O", "2a", 0.4787, 0, 0.4783], ["O", "2a", 0.5533, 0, 0.7723], ["O", "2a", 0.6242, 0, 0.0649], ["O", "2a", 0.6819, 0, 0.3907], ["O", "2a", 0.7164, 0, 0.6852], ["O", "2a", 0.7918, 0, 0.0083], ["O", "2a", 0.8513, 0, 0.3455], ["O", "2a", 0.9155, 0, 0.6645], ["N", "2a", 0.2546, 0, 0.197], ["N", "2a", 0.312, 0, 0.5362]], "relaxed_in": "r²SCAN", "starting_structure": "a calculated one from the Alexandria database"}, "ground_state": {"method": "r²SCAN", "program": "dft", "energy_above_hull_meV_per_atom": 16, "magnetic_order": "none"}, "notes_on_the_results": {"notes": ["Without the coupling, neither edge is a threefold level that lies clear of the other bands, so no split-off energy is given.", "Spins at the valence edge: the band's two branches lie 10 meV apart, with their spins roughly along [0 0 1]. The edge is a valley away from the k-points at which time reversal makes them meet, so it has no linear coefficient.", "Spins at the conduction edge: the band's two branches lie within 1 meV of each other. Near Γ they have no splitting that is linear in k, or one with a coefficient under 0.05 eV Å. The fit gives about 0.020, which is too small to be resolved here.", "The remaining notes are on the crystal's structure and ground state.", "Learned potentials relaxed some other structures of this formula and put them higher, and DFT didn't calculate them, so one may still be lower."]}, "run_times": {"this_property": ["r²SCAN+SOC single point with band energies (21 atoms, 36 k-points, with a search for the band edges over many further k-points): 86 s on 16 vCPUs (AMD EPYC)."]}}